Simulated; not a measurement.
{"series": "Cr through monolayer h-BN with no defect, under biaxial tension", "what_changes": "the strain", "about": "These values are gathered from the members' own records, and the series may have further members that aren't given here. A pair of members is compared in the methods that have both. The methods disagree on it if two put it in opposite orders, each by more than any stated margin, and it's otherwise too close to tell if one is within that margin. Signs are counted likewise. A percentage is null where the mean size is within the margin. Agreement between methods doesn't show that they're right.", "quantities": [{"quantity": "the barrier for one neutral atom to pass through, from where it lands on the upper face (0 where it falls into the opening; a low one can hide a deep trap, as it leaves out the energy to get away), in eV", "methods_and_checks": ["Plane-wave PAW DFT in our DFT code, on a neutral, free-standing sheet. r²SCAN+rVV10 (in TaS₂ and NbS₂, rev-vdW-DF2) relaxed the minima and paths, which the learned potential PET-MAD-S 1.6 proposed, and the other functionals are single points at its structures. The barriers are unchecked, as we found no measured one for a metal's passage through a known opening. Against related measurements, mostly on supported sheets or bulk crystals, r²SCAN+rVV10 missed two of our marks. Taking a top under the free atom's energy plus 0.3 eV as passable, it gave 4 of 5 reported outcomes (3 of them inferred with DFT's help), but not the only one that was blocked, Au at bilayer silica. For K on graphene it gave a binding 46% (0.46 eV) stronger, and a height just over 7% lower, than those on graphite, against marks of 25% and 7%. It met our marks on 6 bond lengths in graphene's holes (1.2% off on average; 4 are EXAFS fits of N-doped carbon powders) and on adatoms' sites and magnetism (5 of 6 right, but not Co's site). The search can miss a lower path or minimum. A second one, with other random starts and twice the effort, moved 5 of 58 random cases' barriers by over 0.1 eV: one down by 0.4 eV (53%), and four up by 8 to 14%. Another learned potential led DFT to a barrier over 0.1 eV lower in 2 of 27 (by 4 to 5%), and to such a deeper minimum in 1 of 28 (by 7% of its binding). Cells about twice as large moved 10 barriers by 0.05 eV on average (1.5% of their mean, but 45% of the smallest), and their binding energies by up to 7%, though the cases that depend most on the k-mesh weren't among them. In 4 cases VASP, on the same structures, differed by up to 0.02 eV in the barrier (at most 8%) and up to 0.13 eV in the binding energy (29% of that one)."], "members": [{"member": "0%", "note": "In r²SCAN+rVV10 the cell's moment is 6 μB at the upper landing and 4 at the top, so the barrier assumes that the spin changes freely on the way.", "r²SCAN+rVV10": 6.04, "HSE06+rVV10": 6.55, "rev-vdW-DF2": 5.63, "RPBE": 5.64}, {"member": "2%", "note": "In r²SCAN+rVV10 the cell's moment is 6 μB at the upper landing and 4 at the top, so the barrier assumes that the spin changes freely on the way.", "r²SCAN+rVV10": 5.59, "HSE06+rVV10": 5.98, "rev-vdW-DF2": 5.33, "RPBE": 5.54}, {"member": "4%", "note": "In r²SCAN+rVV10 the cell's moment is 6 μB at the upper landing and 4 at the top, so the barrier assumes that the spin changes freely on the way.", "r²SCAN+rVV10": 4.64, "HSE06+rVV10": 4.93, "rev-vdW-DF2": 4.48, "RPBE": 4.77}, {"member": "6%", "note": "In r²SCAN+rVV10 the cell's moment is 6 μB at the upper landing and 2 at the top, so the barrier assumes that the spin changes freely on the way.", "r²SCAN+rVV10": 4.04, "HSE06+rVV10": 4.3, "rev-vdW-DF2": 3.64, "RPBE": 4.18}], "agreement": {"margin": 0.1, "all methods": {"on_each_member's_sign": {"agree": 4, "disagree": 0}, "on_each_pair's_order": {"agree": 5, "disagree": 0, "too_close_to_tell": 1}}, "HSE06+rVV10 against r²SCAN+rVV10": {"on_each_member's_sign": {"agree": 4, "disagree": 0}, "on_each_pair's_order": {"agree": 6, "disagree": 0}, "mean_difference": 0.363, "mean_absolute_difference_as_percent_of_the_mean_size": 7.1, "mean_absolute_difference_in_changes_between_members_as_percent_of_their_mean_size": 12.2}, "rev-vdW-DF2 against r²SCAN+rVV10": {"on_each_member's_sign": {"agree": 4, "disagree": 0}, "on_each_pair's_order": {"agree": 6, "disagree": 0}, "mean_difference": -0.307, "mean_absolute_difference_as_percent_of_the_mean_size": 6.1, "mean_absolute_difference_in_changes_between_members_as_percent_of_their_mean_size": 12.8}, "RPBE against r²SCAN+rVV10": {"on_each_member's_sign": {"agree": 4, "disagree": 0}, "on_each_pair's_order": {"agree": 5, "disagree": 0, "too_close_to_tell": 1}, "mean_difference": -0.045, "mean_absolute_difference_as_percent_of_the_mean_size": 3.5, "mean_absolute_difference_in_changes_between_members_as_percent_of_their_mean_size": 25.9}}}, {"quantity": "the atom's binding energy in the deepest minimum that was found at the opening with the sheet's atoms in their places, from the free atom (positive where it binds), in eV", "methods_and_checks": ["Plane-wave PAW DFT in our DFT code, on a neutral, free-standing sheet. r²SCAN+rVV10 (in TaS₂ and NbS₂, rev-vdW-DF2) relaxed the minima and paths, which the learned potential PET-MAD-S 1.6 proposed, and the other functionals are single points at its structures. The barriers are unchecked, as we found no measured one for a metal's passage through a known opening. Against related measurements, mostly on supported sheets or bulk crystals, r²SCAN+rVV10 missed two of our marks. Taking a top under the free atom's energy plus 0.3 eV as passable, it gave 4 of 5 reported outcomes (3 of them inferred with DFT's help), but not the only one that was blocked, Au at bilayer silica. For K on graphene it gave a binding 46% (0.46 eV) stronger, and a height just over 7% lower, than those on graphite, against marks of 25% and 7%. It met our marks on 6 bond lengths in graphene's holes (1.2% off on average; 4 are EXAFS fits of N-doped carbon powders) and on adatoms' sites and magnetism (5 of 6 right, but not Co's site). The search can miss a lower path or minimum. A second one, with other random starts and twice the effort, moved 5 of 58 random cases' barriers by over 0.1 eV: one down by 0.4 eV (53%), and four up by 8 to 14%. Another learned potential led DFT to a barrier over 0.1 eV lower in 2 of 27 (by 4 to 5%), and to such a deeper minimum in 1 of 28 (by 7% of its binding). Cells about twice as large moved 10 barriers by 0.05 eV on average (1.5% of their mean, but 45% of the smallest), and their binding energies by up to 7%, though the cases that depend most on the k-mesh weren't among them. In 4 cases VASP, on the same structures, differed by up to 0.02 eV in the barrier (at most 8%) and up to 0.13 eV in the binding energy (29% of that one)."], "members": [{"member": "0%", "r²SCAN+rVV10": 0.26, "HSE06+rVV10": 0.19, "rev-vdW-DF2": 0.24, "RPBE": -0.13}, {"member": "2%", "r²SCAN+rVV10": 0.28, "HSE06+rVV10": 0.2, "rev-vdW-DF2": 0.27, "RPBE": -0.12}, {"member": "4%", "r²SCAN+rVV10": 0.31, "HSE06+rVV10": 0.22, "rev-vdW-DF2": 0.29, "RPBE": -0.1}, {"member": "6%", "r²SCAN+rVV10": 0.34, "HSE06+rVV10": 0.24, "rev-vdW-DF2": 0.33, "RPBE": -0.07}], "agreement": {"margin": 0.1, "all methods": {"on_each_member's_sign": {"agree": 0, "disagree": 2, "too_close_to_tell": 2}, "on_each_pair's_order": {"agree": 0, "disagree": 0, "too_close_to_tell": 6}}, "HSE06+rVV10 against r²SCAN+rVV10": {"on_each_member's_sign": {"agree": 4, "disagree": 0}, "on_each_pair's_order": {"agree": 0, "disagree": 0, "too_close_to_tell": 6}, "mean_difference": -0.085, "mean_absolute_difference_as_percent_of_the_mean_size": 28.6, "mean_absolute_difference_in_changes_between_members_as_percent_of_their_mean_size": null}, "rev-vdW-DF2 against r²SCAN+rVV10": {"on_each_member's_sign": {"agree": 4, "disagree": 0}, "on_each_pair's_order": {"agree": 0, "disagree": 0, "too_close_to_tell": 6}, "mean_difference": -0.015, "mean_absolute_difference_as_percent_of_the_mean_size": 5.0, "mean_absolute_difference_in_changes_between_members_as_percent_of_their_mean_size": null}, "RPBE against r²SCAN+rVV10": {"on_each_member's_sign": {"agree": 0, "disagree": 2, "too_close_to_tell": 2}, "on_each_pair's_order": {"agree": 0, "disagree": 0, "too_close_to_tell": 6}, "mean_difference": -0.403, "mean_absolute_difference_as_percent_of_the_mean_size": 135.3, "mean_absolute_difference_in_changes_between_members_as_percent_of_their_mean_size": null}}}]}